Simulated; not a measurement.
{"formula": "Na3AlP2", "space_group": "Ibam", "property": "infrared spectrum", "method": {"name": "r²SCAN, from the harmonic vibrations at Γ and the Born charges", "program": "dft", "known_error": "In our tests of r²SCAN on 200 measured infrared and Raman lines of 41 crystals, half of the frequencies were within 1.6% and nine in ten within 7%, soft ones worst, but no intensity was compared with a measurement."}, "notes": ["By symmetry, the optical modes are 4Ag + 6B1g + 4B2g + 4B3g, seen in Raman spectra alone; 3B1u + 5B2u + 5B3u, seen in infrared spectra alone; and 2Au, seen in neither.", "Only a few kinds of bond are examined in naming a mode's motion, so it may also stretch others.", "The lines are at their harmonic, transverse frequencies. Stability away from Γ wasn't calculated. Intensities are areas, averaged over directions and for a mole of the formula as it's written. A relative one has the largest as 100, and is null where symmetry forbids the line. Brackets give the direction of the field that is absorbed. Only the main shares of the kinetic energy are given.", "The remaining notes are on the crystal's structure and ground state.", "The gap in r²SCAN is typically 20 to 30% too narrow, by our tests."], "structure": {"cell": {"a": 6.758, "b": 13.198, "c": 6.003}, "sites": [["Na", "4a", 0, 0, 0.25], ["Na", "8j", 0.1881, 0.3091, 0], ["Al", "4b", 0.5, 0, 0.25], ["P", "8j", 0.1975, 0.6013, 0]], "relaxed_in": "r²SCAN", "starting_structure": "a measured one from the Crystallography Open Database"}, "values": {"infrared_active_lines": 13, "strongest_line_cm-1": 320, "its_intensity_km_per_mol": 860, "total_intensity_km_per_mol": 2242, "highest_polar_longitudinal_frequency_cm-1": 420, "lines": [{"frequency_cm-1": 68, "symmetry": "B1u (∥ c)", "relative_intensity": 21, "raman_active": false, "kinetic_energy": "Na 78%, P 17%"}, {"frequency_cm-1": 73, "symmetry": "Au", "relative_intensity": null, "raman_active": false, "kinetic_energy": "Na 100%"}, {"frequency_cm-1": 78, "symmetry": "B3u (∥ a)", "relative_intensity": 4, "raman_active": false, "kinetic_energy": "Na 73%, P 16%"}, {"frequency_cm-1": 93, "symmetry": "Ag", "relative_intensity": null, "raman_active": true, "kinetic_energy": "Na 99%"}, {"frequency_cm-1": 101, "symmetry": "B2g", "relative_intensity": null, "raman_active": true, "kinetic_energy": "Na 88%"}, {"frequency_cm-1": 104, "symmetry": "B1g", "relative_intensity": null, "raman_active": true, "kinetic_energy": "Na 93%"}, {"frequency_cm-1": 117, "symmetry": "B3g", "relative_intensity": null, "raman_active": true, "kinetic_energy": "Na 98%"}, {"frequency_cm-1": 128, "symmetry": "B2u (∥ b)", "relative_intensity": 5, "raman_active": false, "kinetic_energy": "Na 79%"}, {"frequency_cm-1": 136, "symmetry": "B1g", "relative_intensity": null, "raman_active": true, "kinetic_energy": "P 56%, Na 44%"}, {"frequency_cm-1": 144, "symmetry": "B2g", "relative_intensity": null, "raman_active": true, "kinetic_energy": "Na 97%"}, {"frequency_cm-1": 152, "symmetry": "B1u (∥ c)", "relative_intensity": 6, "raman_active": false, "kinetic_energy": "Na 78%"}, {"frequency_cm-1": 158, "symmetry": "B2u (∥ b)", "relative_intensity": 3, "raman_active": false, "kinetic_energy": "Na 84%"}, {"frequency_cm-1": 176, "symmetry": "B3g", "relative_intensity": null, "raman_active": true, "kinetic_energy": "Na 50%, P 40%"}, {"frequency_cm-1": 180, "symmetry": "B3u (∥ a)", "relative_intensity": 0, "raman_active": false, "kinetic_energy": "Na 81%, P 19%"}, {"frequency_cm-1": 192, "symmetry": "B3g", "relative_intensity": null, "raman_active": true, "kinetic_energy": "Na 47%, Al 34%, P 19%"}, {"frequency_cm-1": 193, "symmetry": "Ag", "relative_intensity": null, "raman_active": true, "kinetic_energy": "Na 80%, P 20%"}, {"frequency_cm-1": 209, "symmetry": "B2g", "relative_intensity": null, "raman_active": true, "kinetic_energy": "P 53%, Al 33%"}, {"frequency_cm-1": 210, "symmetry": "B1g", "relative_intensity": null, "raman_active": true, "kinetic_energy": "Na 60%, P 31%"}, {"frequency_cm-1": 223, "symmetry": "B2u (∥ b)", "relative_intensity": 27, "raman_active": false, "kinetic_energy": "Na 62%, P 33%"}, {"frequency_cm-1": 229, "symmetry": "Ag", "relative_intensity": null, "raman_active": true, "kinetic_energy": "P 81%, Na 19%"}, {"frequency_cm-1": 235, "symmetry": "B3u (∥ a)", "relative_intensity": 7, "raman_active": false, "kinetic_energy": "P 49%, Na 45%"}, {"frequency_cm-1": 249, "symmetry": "B2u (∥ b)", "relative_intensity": 5, "raman_active": false, "kinetic_energy": "P 72%, Na 28%"}, {"frequency_cm-1": 250, "symmetry": "B3u (∥ a)", "relative_intensity": 25, "raman_active": false, "kinetic_energy": "Na 56%, P 43%"}, {"frequency_cm-1": 256, "symmetry": "B1g", "relative_intensity": null, "raman_active": true, "kinetic_energy": "Na 70%, P 29%"}, {"frequency_cm-1": 277, "symmetry": "B1g", "relative_intensity": null, "raman_active": true, "kinetic_energy": "P 55%, Na 32%"}, {"frequency_cm-1": 278, "symmetry": "Au", "relative_intensity": null, "raman_active": false, "kinetic_energy": "P 100%"}, {"frequency_cm-1": 305, "symmetry": "B3g", "relative_intensity": null, "raman_active": true, "kinetic_energy": "Al 55%, P 39%", "motion": "stretches Al–P"}, {"frequency_cm-1": 310, "symmetry": "B2g", "relative_intensity": null, "raman_active": true, "kinetic_energy": "Al 60%, P 39%", "motion": "stretches Al–P"}, {"frequency_cm-1": 320, "symmetry": "B1u (∥ c)", "relative_intensity": 100, "raman_active": false, "kinetic_energy": "Al 67%, P 32%", "motion": "stretches Al–P"}, {"frequency_cm-1": 323, "symmetry": "Ag", "relative_intensity": null, "raman_active": true, "kinetic_energy": "P 97%", "motion": "stretches Al–P"}, {"frequency_cm-1": 382, "symmetry": "B3u (∥ a)", "relative_intensity": 33, "raman_active": false, "kinetic_energy": "Al 65%, P 33%", "motion": "stretches Al–P"}, {"frequency_cm-1": 397, "symmetry": "B2u (∥ b)", "relative_intensity": 25, "raman_active": false, "kinetic_energy": "Al 66%, P 32%", "motion": "stretches Al–P"}, {"frequency_cm-1": 409, "symmetry": "B1g", "relative_intensity": null, "raman_active": true, "kinetic_energy": "Al 76%, P 23%", "motion": "stretches Al–P"}]}, "ground_state": {"method": "r²SCAN", "program": "dft", "energy_above_hull_meV_per_atom": 0, "magnetic_order": "none"}, "notes_on_the_results": {"notes": ["The Born charges, as means over directions and each element's atoms, are 1.06 for Na, 1.90 for Al and −2.53 for P. A line's dipole needn't follow from the mean Born charges, since their principal values run from 0.41 to 1.47 for Na, from 1.22 to 3.08 for Al and from −3.11 to −1.53 for P."]}, "run_times": {"this_property": ["r²SCAN DFPT Γ-point phonons, permittivity and Born charges with their ground state (12 atoms, 48 k-points, further k-points of its own for the field's response): 27 s on 16 vCPUs (AMD EPYC).", "r²SCAN DFPT Γ-point phonons with their ground state (12 atoms, 240 k-points): 35 s on 16 vCPUs (AMD EPYC).", "Together these used 17 vCPU-minutes."]}}